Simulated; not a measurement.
{"formula": "BaNiPdSb2", "space_group": "I-4m2", "property": "optical response and colour of a metal", "method": {"name": "r²SCAN", "program": "dft", "known_error": "In our tests on 21 metals, its reflectance near 633 nm missed the measured one by 4 percentage points in the median, but by 19 to 28 in copper, TiN and AuAl₂, and in an earlier test by 38 in VN."}, "notes": ["The spectrum is that of independent particles, without local fields or spin–orbit coupling. The free electrons' damping isn't calculated, but taken as 0.1 eV. The transitions between bands are smeared by 0.1 eV, and their lifetimes, which would smooth peaks and dips, are left out.", "A reflectance is a flat surface's at normal incidence, and the colour is that of its mirror reflection in daylight. They and ε are means over polarisations. The film is free-standing and has that mean ε, and the sunlight is AM1.5G. The sphere is far smaller than the wavelength, and a value for a range is a mean over photon energy. The dip is the lowest clear local minimum from 390 to 750 nm, and its place is only rough.", "The lowest plasmon is taken as the first energy at which ε₁ rises through zero with an ε₂ under 2, or under 5 if that zero is sharp. The strongest peak of energy loss can lie far higher. Over 8 eV ε₁ often grazes zero, so the plasmon can be many eV wide, and another zero could have counted. Its energy hasn't been tested against measurement."], "structure": {"cell": {"a": 4.647, "c": 11.127}, "sites": [["Ba", "2a", 0, 0, 0], ["Ni", "2c", 0, 0.5, 0.25], ["Pd", "2d", 0, 0.5, 0.75], ["Sb", "4e", 0, 0, 0.3591]], "relaxed_in": "r²SCAN", "starting_structure": "a calculated one from the Alexandria database"}, "values": {"unscreened_plasma_energy_of_free_electrons_eV": 4.38, "least_unscreened_plasma_energy_over_polarisations_eV": 4.2, "polarisation_of_plasmon_and_onset": "along c", "lowest_plasmon_eV": 12.31, "interband_onset_eV": null, "reflectance_percent": {"450 nm": 37, "550 nm": 41, "633 nm": 50, "650 nm": 52}, "permittivity_at_633_nm": {"ε1": -1.6, "ε2": 11}, "dip_in_reflectance": {"wavelength_nm": 400, "reflectance_percent": 29}, "interband_ε2": {"0.5 eV": 25, "0.75 eV": 13, "1 eV": 13, "1.25 eV": 19, "1.5 eV": 17, "2 eV": 10, "3 eV": 6.4, "5 eV": 8.2}, "plasmonic_quality_−ε1/ε2_at_633_nm": 0.14, "colour_CIELAB": {"L*": 72, "a*": 4, "b*": 8, "C*": 9}, "sunlight_absorbed_by_an_opaque_piece_percent": 49, "daylight_through_a_10_nm_film_percent": 42, "width_of_hyperbolic_range_eV": 0.0, "absorption_of_a_small_sphere_in_water_um2_per_um3": {"400 to 700 nm": 25, "700 to 1350 nm": 7.8}, "mean_interband_ε2_from_800_to_2500_nm": 16}, "ground_state": {"method": "r²SCAN", "program": "dft", "energy_above_hull_meV_per_atom": 44, "magnetic_order": "none"}, "notes_on_the_results": {"notes": ["The free electrons' plasma energy is 4.38 eV (4.2 across c and 4.7 along c). The plasmon is given for light polarised along c, where the crystal conducts best. That polarisation's ε₁ first rises through zero at 2.78 eV, but with an ε₂ of 5.5 that is too damped to count as a plasmon. The lowest zero that is sharp, or has little loss, is the plasmon at 12.31 eV.", "Up to 8 eV, the mean ε₂ of the transitions between bands has local peaks of 20 at 1.3 eV and 9.4 at 3.4 eV. For light polarised along c, the ε₂ of the transitions between bands is already over 1 at 0.3 eV, the lowest energy that is looked at, so no onset is given. A clear window, in which it stays under 1 just above the plasmon, is looked for only where the plasmon lies under 5 eV.", "At 633 nm, by axis, ε is 0.76 + 13i across c and −6.3 + 7.4i along c. Depending on the polarisation, it reflects 45% across c and 61% along c, a contrast of 16 points.", "Between 0.5 and 5 eV, a small sphere of it in water absorbs with its most prominent peak at 2.80 eV, where its cross-section for each volume is 32 μm² per μm³ and ε is 0.14 + 5.3i for the polarisation that absorbs most. By 5 eV that cross-section has risen further, to 47. The sphere's plasmon needs ε₁ near −3.5 and a small ε₂.", "From 1.02 eV to 2.77 eV, ε₁ is negative for one polarisation and positive for another. But to count as hyperbolic it has to be larger in size than ε₂ in both, and no such range is 0.05 eV wide. Within that stretch it comes nearest at 1.30 eV, where ε is 3.9 + 17i across c and −6.2 + 27i along c."]}, "run_times": {"this_property": ["r²SCAN single point with independent-particle optics (5 atoms, 512 k-points, 89 bands, k·p interpolation between the k-points): 56 s on 4 vCPUs (AMD EPYC)."]}}